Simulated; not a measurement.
{"formula": "Tl4ThTe4", "space_group": "C2/m", "property": "lattice thermal conductivity", "of": {"temperature_K": 300}, "method": {"name": "the phonons' Boltzmann equation with three-phonon, four-phonon and isotope scattering, and wave-like tunnelling between branches, on forces from r²SCAN+rVV10", "program": "The DFT code, phono3py 4.13 and FourPhonon 1.3, with our own scripts for the force constants", "known_error": "In our test of r²SCAN near 300 K on 7 crystals with such strongly damped phonons, it was typically a factor of 1.4 from the measured value, and mostly too low."}, "notes": ["The crystal is taken as perfectly ordered, and any mixing of its elements on one kind of site, as in a solid solution, would usually lower the conductivity, and greatly if their masses differ widely.", "The conductivity is a mean over directions, for the perfect lattice as it is at 0 K, whether or not that survives to this temperature.", "The force constants were fitted to the forces in 158 randomly displaced supercells, with Born charges found by perturbation theory with r²SCAN.", "The strongest bonds set the cubic forces' share, which says little of a loosely held atom.", "The carriers' medians are weighted by the heat that each mode carries, and that of the free path needn't be the product of the other two. These medians follow whichever modes still carry the heat, so more scattering can raise them.", "Branches are counted from the lowest at each wavevector.", "The phonons' mesh has 1,050 wavevectors, and a listed mode's share of the heat is that of all its equivalent wavevectors together. The modes nearest Γ also stand for the longer waves that the mesh misses, so their shares, and those of the lowest frequencies, depend on the mesh.", "Tunnelling between branches is in the conductivity, and is left out of the shares of the heat and of the medians.", "An element's sites are numbered in the order in which the structure lists them.", "Wavevectors q are in the reciprocal axes of the conventional cell.", "The vibrations are calculated without spin–orbit coupling, which can shift them with such heavy atoms.", "The remaining notes are on the crystal's structure and ground state.", "The gap in r²SCAN+rVV10 is typically 20 to 30% too narrow, by our tests.", "With spin–orbit coupling a gap in r²SCAN+rVV10 is usually too narrow, so it needn't be nearer the real one than the gap without."], "caution": "Some of these results are doubtful; see the notes after them.", "structure": {"cell": {"a": 14.793, "b": 4.615, "c": 10.99, "beta": 119.44}, "sites": [["Tl", "4i", 0.1892, 0, 0.7507], ["Tl", "4i", 0.4244, 0, 0.5953], ["Th", "2a", 0, 0, 0], ["Te", "4i", 0.1755, 0, 0.3093], ["Te", "4i", 0.3852, 0, 0.0658]], "relaxed_in": "r²SCAN+rVV10", "starting_structure": "a calculated one from the Alexandria database"}, "values": {"conductivity_W_per_m_K": 0.44, "conductivity_by_axis_W_per_m_K": {"a": 0.36, "b": 0.54, "c": 0.39}, "principal_conductivities_W_per_m_K": [0.36, 0.42, 0.54], "isotopically_pure_conductivity_W_per_m_K": 0.44, "conductivity_in_100_nm_grains_W_per_m_K": 0.37, "conductivity_by_axis_within_one_100_nm_grain_W_per_m_K": {"a": 0.3, "b": 0.47, "c": 0.31}, "frequency_below_which_heat_is_carried_in_100_nm_grains_cm-1": {"50%": 18, "90%": 104}, "percent_of_heat_by_the_lowest_three_branches_in_100_nm_grains": 68, "lattice_thermal_diffusivity_mm2_per_s": 0.39, "isochoric_heat_capacity_MJ_per_m3_K": 1.13, "heat_carriers": {"median_free_path_nm": 13, "median_speed_km_per_s": 1.0, "median_lifetime_ps": 11, "percent_of_heat_capacity_that_carries_half_the_heat": 0.91}, "frequency_below_which_heat_is_carried_cm-1": {"50%": 15, "90%": 87}, "percent_of_heat_by_frequency_cm-1": {"0 to 20": 65, "20 to 40": 17, "40 to 60": 6, "60 to 80": 3, "80 to 100": 2, "100 to 120": 4, "over 120": 5}, "percent_of_heat_by_branch": {"1": 33, "2": 23, "3": 18, "4": 2, "5": 2, "6": 1, "7 to 27": 21}, "modes_that_carry_the_most_heat": [{"branch": 1, "at": "q = (1/5, 0, −1/7)", "equivalent_wavevectors": 2, "frequency_cm-1": 4, "speed_km_per_s": 1.3, "lifetime_ps": 170, "percent_of_heat": 3.5}, {"branch": 1, "at": "q = (1/5, 0, 0)", "equivalent_wavevectors": 2, "frequency_cm-1": 7, "speed_km_per_s": 1.8, "lifetime_ps": 59, "percent_of_heat": 2.4}, {"branch": 2, "at": "q = (1/5, 1/15, −1/7)", "equivalent_wavevectors": 4, "frequency_cm-1": 7, "speed_km_per_s": 0.99, "lifetime_ps": 110, "percent_of_heat": 2.3}, {"branch": 3, "at": "q = (0, 1/15, 0)", "equivalent_wavevectors": 2, "frequency_cm-1": 11, "speed_km_per_s": 2.2, "lifetime_ps": 36, "percent_of_heat": 2.2}, {"branch": 2, "at": "q = (0, 0, 1/7)", "equivalent_wavevectors": 2, "frequency_cm-1": 5, "speed_km_per_s": 1.6, "lifetime_ps": 60, "percent_of_heat": 1.8}, {"branch": 3, "at": "q = (0, 1/15, 1/7)", "equivalent_wavevectors": 4, "frequency_cm-1": 14, "speed_km_per_s": 1.8, "lifetime_ps": 26, "percent_of_heat": 1.8}, {"branch": 1, "at": "q = (0, 1/15, 0)", "equivalent_wavevectors": 2, "frequency_cm-1": 5, "speed_km_per_s": 1.0, "lifetime_ps": 110, "percent_of_heat": 1.4}, {"branch": 3, "at": "q = (1/5, 0, 0)", "equivalent_wavevectors": 2, "frequency_cm-1": 10, "speed_km_per_s": 2.4, "lifetime_ps": 19, "percent_of_heat": 1.4}], "heat_capacity_weighted_anharmonic_linewidth_percent_of_frequency": 5.5, "cubic_forces_at_classical_thermal_displacements_percent_of_harmonic": 26, "four_phonon_percent_of_heat_carrying_phonons_scattering": 14, "tunnelling_percent_of_conductivity": 19}, "ground_state": {"method": "r²SCAN+rVV10", "program": "dft", "energy_above_hull_meV_per_atom": 11, "magnetic_order": "none"}, "notes_on_the_results": {"notes": ["The direction of the lowest principal value lies 14° from a.", "The conductivity would be 15% higher without four-phonon scattering, and unchanged in the relaxation-time approximation.", "Our own correction for the longest sound waves, which phono3py's mesh samples poorly, gives 10% of the conductivity.", "The grains' walls are taken to scatter every phonon. The conductivity in grains includes 0.08 W/(m K) of tunnelling, which was calculated again with the walls' scattering added to the modes' widths. The values by axis within one grain include tunnelling.", "Tunnelling isn't calculated again for the mean values without four-phonon scattering and with one isotope of each element, but is held at 0.08 W/(m K).", "By the fitted force constants, the lowest optical mode at Γ is 26 cm⁻¹, moving the atoms mostly along b, with 85% of its kinetic energy on Tl (45% on Tl2 and 39% on Tl1) and 15% on Te (15% on Te1); and the lowest mode of the waves that double the cell, at q = (1, 0, 1/2), is 11 cm⁻¹, with 51% of its kinetic energy on Tl (33% on Tl2 and 18% on Tl1), 34% on Te (21% on Te1 and 13% on Te2) and 16% on Th. Under 40 cm⁻¹ the fit can be off by tens of cm⁻¹, and can hide a weak instability. A mode can be low because its atoms are heavy, so these shares needn't show which atom is held most loosely.", "At 300 K its phonons are strongly damped. Heat then also shifts their frequencies, which is left out, and can change the value by a third or more.", "A separate calculation of its harmonic spectrum, by frozen waves, found no imaginary mode at its own wavevectors."]}, "run_times": {"this_property": ["Drawing of randomly displaced supercells: 1 s on 4 vCPUs (AMD EPYC).", "r²SCAN+rVV10 single point, 162 runs: from 9 s (27 atoms, 12 k-points) to 81 s (45 atoms, 18 k-points) on 16 vCPUs, summing to 63 min.", "r²SCAN DFPT permittivity and Born charges with their ground state (9 atoms, 81 k-points, further k-points of its own for the field's response): 94 s on 16 vCPUs (Intel Xeon).", "phono3py and FourPhonon, phonon Boltzmann transport with three-phonon scattering and randomly sampled four-phonon processes, after a fit of force constants to given forces (9 atoms, 1,050 three-phonon q-points): 5.4 min on 16 vCPUs (AMD EPYC).", "Together these used 19 vCPU-hours."]}}